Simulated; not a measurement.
{"formula": "MnAg2Au", "space_group": "I4/mmm", "property": "electric field gradients and quadrupole couplings", "method": {"name": "r²SCAN", "program": "dft", "known_error": "These runs use the DFT code's usual PAW data, as the ground state did."}, "notes": ["The gradients are for atoms at rest. Vzz is the tensor's principal value of largest size. A coupling is the size of eQVzz/h, for the isotope's tabulated quadrupole moment Q (Stone, IAEA, INDC(NDS)-0833, 2021).", "Spin–orbit coupling is left out, which can move the gradients at and beside Au. In our tests it moved some heavy elements' by next to nothing, and Bi's in Bi₂Se₃ by over half.", "The remaining notes are on the crystal's structure and ground state.", "A non-collinear magnetic order, of which none was calculated, may be lower.", "r²SCAN can give a metal moments that are too large, or that the real one lacks, and can choose the wrong order."], "caution": "Some of these results are doubtful; see the notes after them.", "structure": {"cell": {"a": 3.995, "c": 8.466}, "sites": [["Mn", "2a", 0, 0, 0], ["Ag", "4d", 0, 0.5, 0.25], ["Au", "2b", 0, 0, 0.5]], "relaxed_in": "r²SCAN", "starting_structure": "a calculated one from the Alexandria database"}, "values": {"sites": {"Mn": {"Vzz_1e21_V_per_m2": 1.5, "asymmetry": 0.02, "isotope": "55Mn", "quadrupole_coupling_size_MHz": 12.0, "highest_NQR_line_MHz": 3.59}, "Ag": {"Vzz_1e21_V_per_m2": -1.34, "asymmetry": 0.36}, "Au": {"Vzz_1e21_V_per_m2": -7.05, "asymmetry": 0.58, "isotope": "197Au", "quadrupole_coupling_size_MHz": 93.2, "highest_NQR_line_MHz": 49.2}}}, "ground_state": {"method": "r²SCAN", "program": "dft", "energy_above_hull_meV_per_atom": 71, "magnetic_order": "antiferromagnetic"}, "notes_on_the_results": {"notes": ["At Au, a coarser mesh of k-points changes the gradient by 5%.", "By Löwdin's projections in the DFT code, Au's d orbitals hold 9.76 electrons, and dxy + dx²−y² − (dxz + dyz)/2 − dz² is −0.01, with z along the axis of Vzz. These counts move charge from anions to cations, so they compare only between sites with like neighbours, and to about 0.03 electron. A positive imbalance makes Vzz more positive, but uneven p orbitals, which aren't counted, often outweigh it.", "The gradient at Au is less sure than the known error says. Those of linear gold(I) were 11 to 38% too small, and those of square-planar gold(III) up to 1.9 mm/s off, most of all where the measured one is near zero.", "At Mn and Ag, a coarser mesh of k-points may change the gradient by up to a quarter, or by 0.04 × 10²¹ V/m² where it is small.", "The gradients are those of the magnetic state, whose order, uneven filling of the orbitals or slight distortion can give a site a gradient or an asymmetry that the structure's symmetry forbids. Where it makes a site's atoms differ, the largest is given. Vzz runs from −7.05 to −6.15 at Au and from −1.34 to −0.66 at Ag. An NQR line leaves out the hyperfine field of that order, which would split it.", "The remaining notes are on the crystal's structure and ground state.", "In its magnetic order, a distortion strains the crystal by up to 0.2%, which is averaged out in the structure that is given."]}, "run_times": {"this_property": ["r²SCAN single point with electric field gradients (16 atoms, 768 k-points, spin-polarised): 5.2 min on 16 vCPUs (Intel Xeon).", "r²SCAN single point with electric field gradients on a coarser k-mesh as a check (16 atoms, 400 k-points, spin-polarised): 4.5 min on 16 vCPUs (Intel Xeon).", "r²SCAN single point (16 atoms, 1,152 k-points, spin-polarised): 2.6 min on 16 vCPUs (AMD EPYC).", "Together these used 3.3 vCPU-hours."]}}